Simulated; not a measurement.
{"series": "Ions by the loss of NEtMe from MH(NEtMe), in the gas", "what_changes": "the central atom, M", "about": "These values are gathered from the members' own records, and the series may have further members that aren't given here. A pair of members is compared in the methods that have both. The methods disagree on it if two put it in opposite orders, each by more than any stated margin, and it's otherwise too close to tell if one is within that margin. Signs are counted likewise. A percentage is null where the mean size is within the margin. Agreement between methods doesn't show that they're right.", "quantities": [{"quantity": "the threshold at 0 K of dissociative attachment, with the electron on what is lost, in eV", "methods_and_checks": ["A threshold is the least energy that an electron has to bring for the parts at rest, with no barrier or resonance calculated, and a negative one means that the step gives out energy. Single points in PySCF, in a triple-zeta basis with diffuse functions (quadruple zeta for CCSD(T)), on ωB97X-D3(BJ) structures, with a shared spin–orbit shift and, unless the value is vertical, zero-point energy. A member may never have been made. Each ion has the lowest form that any start reached. Other isomers weren't searched for, and may lie lower. Thresholds of attachment aren't checked against measurements."], "members": [{"member": "e⁻ + MgH(NEtMe) → MgH + NEtMe⁻", "ωB97M-V": 2.44, "PBE0-D3(BJ)": 2.27, "r²SCAN-D4": 2.2, "B2GP-PLYP-D3(BJ)": 2.41, "CCSD(T)": 2.46}, {"member": "e⁻ + ZnH(NEtMe) → ZnH + NEtMe⁻", "ωB97M-V": 2.41, "PBE0-D3(BJ)": 2.34, "r²SCAN-D4": 2.3, "B2GP-PLYP-D3(BJ)": 2.47, "CCSD(T)": 2.64}, {"member": "e⁻ + BH(NEtMe) → BH + NEtMe⁻", "ωB97M-V": 3.96, "PBE0-D3(BJ)": 4.36, "r²SCAN-D4": 4.41, "B2GP-PLYP-D3(BJ)": 4.14, "CCSD(T)": 3.89}, {"member": "e⁻ + AlH(NEtMe) → AlH + NEtMe⁻", "ωB97M-V": 1.69, "PBE0-D3(BJ)": 2.0, "r²SCAN-D4": 2.09, "B2GP-PLYP-D3(BJ)": 1.94, "CCSD(T)": 1.84}, {"member": "e⁻ + GaH(NEtMe) → GaH + NEtMe⁻", "ωB97M-V": 0.94, "PBE0-D3(BJ)": 1.11, "r²SCAN-D4": 1.18, "B2GP-PLYP-D3(BJ)": 1.14, "CCSD(T)": 1.04}, {"member": "e⁻ + InH(NEtMe) → InH + NEtMe⁻", "ωB97M-V": 0.48, "PBE0-D3(BJ)": 0.56, "r²SCAN-D4": 0.6, "B2GP-PLYP-D3(BJ)": 0.55, "CCSD(T)": 0.48}, {"member": "e⁻ + SH(NEtMe) → SH + NEtMe⁻", "ωB97M-V": 1.94, "PBE0-D3(BJ)": 1.92, "r²SCAN-D4": 1.74, "B2GP-PLYP-D3(BJ)": 1.86, "CCSD(T)": 1.88}, {"member": "e⁻ + SeH(NEtMe) → SeH + NEtMe⁻", "ωB97M-V": 1.38, "PBE0-D3(BJ)": 1.44, "r²SCAN-D4": 1.3, "B2GP-PLYP-D3(BJ)": 1.41, "CCSD(T)": 1.41}, {"member": "e⁻ + TeH(NEtMe) → TeH + NEtMe⁻", "ωB97M-V": 1.03, "PBE0-D3(BJ)": 1.08, "r²SCAN-D4": 0.92, "B2GP-PLYP-D3(BJ)": 1.08, "CCSD(T)": 1.06}], "agreement": {"margin": 0.05, "all methods": {"on_each_member's_sign": {"agree": 9, "disagree": 0}, "on_each_pair's_order": {"agree": 33, "disagree": 2, "too_close_to_tell": 1}}, "PBE0-D3(BJ) against ωB97M-V": {"on_each_member's_sign": {"agree": 9, "disagree": 0}, "on_each_pair's_order": {"agree": 33, "disagree": 1, "too_close_to_tell": 2}, "mean_difference": 0.09, "mean_absolute_difference_as_percent_of_the_mean_size": 8.2, "mean_absolute_difference_in_changes_between_members_as_percent_of_their_mean_size": 17.6}, "r²SCAN-D4 against ωB97M-V": {"on_each_member's_sign": {"agree": 9, "disagree": 0}, "on_each_pair's_order": {"agree": 33, "disagree": 2, "too_close_to_tell": 1}, "mean_difference": 0.0522, "mean_absolute_difference_as_percent_of_the_mean_size": 12.0, "mean_absolute_difference_in_changes_between_members_as_percent_of_their_mean_size": 25.3}, "B2GP-PLYP-D3(BJ) against ωB97M-V": {"on_each_member's_sign": {"agree": 9, "disagree": 0}, "on_each_pair's_order": {"agree": 33, "disagree": 2, "too_close_to_tell": 1}, "mean_difference": 0.0811, "mean_absolute_difference_as_percent_of_the_mean_size": 5.8, "mean_absolute_difference_in_changes_between_members_as_percent_of_their_mean_size": 10.7}, "CCSD(T) against ωB97M-V": {"on_each_member's_sign": {"agree": 9, "disagree": 0}, "on_each_pair's_order": {"agree": 33, "disagree": 0, "too_close_to_tell": 3}, "mean_difference": 0.0478, "mean_absolute_difference_as_percent_of_the_mean_size": 4.2, "mean_absolute_difference_in_changes_between_members_as_percent_of_their_mean_size": 9.4}}}, {"quantity": "the threshold at 0 K of dissociative ionisation, in eV", "methods_and_checks": ["A threshold is the least energy that an electron has to bring for the parts at rest, with no barrier or resonance calculated, and a negative one means that the step gives out energy. Single points in PySCF, in a triple-zeta basis with diffuse functions (quadruple zeta for CCSD(T)), on ωB97X-D3(BJ) structures, with a shared spin–orbit shift and, unless the value is vertical, zero-point energy. A member may never have been made. Each ion has the lowest form that any start reached. Other isomers weren't searched for, and may lie lower. The check that follows covers only the members that are marked as within it. On 16 measured thresholds of dissociative ionisation (of halomethanes, three hydrides and three carbonyls), ωB97M-V is off by a mean of 0.25 eV (2.1%), which passes the limit of 3% that was set beforehand, as do its trends."], "members": [{"member": "e⁻ + MgH(NEtMe) → MgH⁺ + NEtMe + 2 e⁻", "ωB97M-V": 9.86, "PBE0-D3(BJ)": 9.84, "r²SCAN-D4": 9.8, "B2GP-PLYP-D3(BJ)": 9.95, "CCSD(T)": 10.01}, {"member": "e⁻ + ZnH(NEtMe) → ZnH⁺ + NEtMe + 2 e⁻", "ωB97M-V": 10.8, "PBE0-D3(BJ)": 10.76, "r²SCAN-D4": 10.91, "B2GP-PLYP-D3(BJ)": 10.91, "CCSD(T)": 11.08}, {"member": "e⁻ + BH(NEtMe) → BH⁺ + NEtMe + 2 e⁻", "ωB97M-V": 14.27, "PBE0-D3(BJ)": 14.38, "r²SCAN-D4": 14.27, "B2GP-PLYP-D3(BJ)": 14.22, "CCSD(T)": 14.3}, {"member": "e⁻ + AlH(NEtMe) → AlH⁺ + NEtMe + 2 e⁻", "ωB97M-V": 10.46, "PBE0-D3(BJ)": 10.62, "r²SCAN-D4": 10.61, "B2GP-PLYP-D3(BJ)": 10.61, "CCSD(T)": 10.75}, {"member": "e⁻ + GaH(NEtMe) → GaH⁺ + NEtMe + 2 e⁻", "ωB97M-V": 9.96, "PBE0-D3(BJ)": 9.96, "r²SCAN-D4": 10.02, "B2GP-PLYP-D3(BJ)": 10.07, "CCSD(T)": 10.16}, {"member": "e⁻ + InH(NEtMe) → InH⁺ + NEtMe + 2 e⁻", "ωB97M-V": 9.07, "PBE0-D3(BJ)": 8.97, "r²SCAN-D4": 8.98, "B2GP-PLYP-D3(BJ)": 9.06, "CCSD(T)": 9.14}, {"member": "e⁻ + SH(NEtMe) → SH⁺ + NEtMe + 2 e⁻", "ωB97M-V": 12.9, "PBE0-D3(BJ)": 12.77, "r²SCAN-D4": 12.62, "B2GP-PLYP-D3(BJ)": 12.72, "CCSD(T)": 12.85}, {"member": "e⁻ + SeH(NEtMe) → SeH⁺ + NEtMe + 2 e⁻", "ωB97M-V": 11.73, "PBE0-D3(BJ)": 11.71, "r²SCAN-D4": 11.62, "B2GP-PLYP-D3(BJ)": 11.7, "CCSD(T)": 11.79}, {"member": "e⁻ + TeH(NEtMe) → TeH⁺ + NEtMe + 2 e⁻", "ωB97M-V": 10.66, "PBE0-D3(BJ)": 10.63, "r²SCAN-D4": 10.48, "B2GP-PLYP-D3(BJ)": 10.64, "CCSD(T)": 10.69}], "agreement": {"margin": 0.05, "all methods": {"on_each_member's_sign": {"agree": 9, "disagree": 0}, "on_each_pair's_order": {"agree": 35, "disagree": 1}}, "PBE0-D3(BJ) against ωB97M-V": {"on_each_member's_sign": {"agree": 9, "disagree": 0}, "on_each_pair's_order": {"agree": 35, "disagree": 0, "too_close_to_tell": 1}, "mean_difference": -0.00778, "mean_absolute_difference_as_percent_of_the_mean_size": 0.6, "mean_absolute_difference_in_changes_between_members_as_percent_of_their_mean_size": 5.6}, "r²SCAN-D4 against ωB97M-V": {"on_each_member's_sign": {"agree": 9, "disagree": 0}, "on_each_pair's_order": {"agree": 35, "disagree": 1}, "mean_difference": -0.0444, "mean_absolute_difference_as_percent_of_the_mean_size": 1.0, "mean_absolute_difference_in_changes_between_members_as_percent_of_their_mean_size": 8.9}, "B2GP-PLYP-D3(BJ) against ωB97M-V": {"on_each_member's_sign": {"agree": 9, "disagree": 0}, "on_each_pair's_order": {"agree": 35, "disagree": 0, "too_close_to_tell": 1}, "mean_difference": 0.0189, "mean_absolute_difference_as_percent_of_the_mean_size": 0.8, "mean_absolute_difference_in_changes_between_members_as_percent_of_their_mean_size": 6.5}, "CCSD(T) against ωB97M-V": {"on_each_member's_sign": {"agree": 9, "disagree": 0}, "on_each_pair's_order": {"agree": 35, "disagree": 1}, "mean_difference": 0.118, "mean_absolute_difference_as_percent_of_the_mean_size": 1.2, "mean_absolute_difference_in_changes_between_members_as_percent_of_their_mean_size": 7.5}}}, {"quantity": "the threshold at 0 K of dissociative attachment, with the electron on what remains, in eV", "methods_and_checks": ["A threshold is the least energy that an electron has to bring for the parts at rest, with no barrier or resonance calculated, and a negative one means that the step gives out energy. Single points in PySCF, in a triple-zeta basis with diffuse functions (quadruple zeta for CCSD(T)), on ωB97X-D3(BJ) structures, with a shared spin–orbit shift and, unless the value is vertical, zero-point energy. A member may never have been made. Each ion has the lowest form that any start reached. Other isomers weren't searched for, and may lie lower. Thresholds of attachment aren't checked against measurements."], "members": [{"member": "e⁻ + MgH(NEtMe) → MgH⁻ + NEtMe", "ωB97M-V": 2.17, "PBE0-D3(BJ)": 1.98, "r²SCAN-D4": 1.99, "B2GP-PLYP-D3(BJ)": 2.28, "CCSD(T)": 2.22}, {"member": "e⁻ + ZnH(NEtMe) → ZnH⁻ + NEtMe", "ωB97M-V": 2.16, "PBE0-D3(BJ)": 2.07, "r²SCAN-D4": 2.06, "B2GP-PLYP-D3(BJ)": 2.32, "CCSD(T)": 2.41}, {"member": "e⁻ + BH(NEtMe) → BH⁻ + NEtMe", "ωB97M-V": 4.39, "PBE0-D3(BJ)": 4.47, "r²SCAN-D4": 4.38, "B2GP-PLYP-D3(BJ)": 4.56, "CCSD(T)": 4.41}, {"member": "e⁻ + AlH(NEtMe) → AlH⁻ + NEtMe", "ωB97M-V": 2.21, "PBE0-D3(BJ)": 2.16, "r²SCAN-D4": 2.17, "B2GP-PLYP-D3(BJ)": 2.39, "CCSD(T)": 2.26}, {"member": "e⁻ + GaH(NEtMe) → GaH⁻ + NEtMe", "ωB97M-V": 1.46, "PBE0-D3(BJ)": 1.4, "r²SCAN-D4": 1.38, "B2GP-PLYP-D3(BJ)": 1.65, "CCSD(T)": 1.56}, {"member": "e⁻ + InH(NEtMe) → InH⁻ + NEtMe", "ωB97M-V": 0.78, "PBE0-D3(BJ)": 0.68, "r²SCAN-D4": 0.65, "B2GP-PLYP-D3(BJ)": 0.87, "CCSD(T)": 0.82}, {"member": "e⁻ + SH(NEtMe) → SH⁻ + NEtMe", "ωB97M-V": 0.24, "PBE0-D3(BJ)": 0.22, "r²SCAN-D4": 0.04, "B2GP-PLYP-D3(BJ)": 0.25, "CCSD(T)": 0.26}, {"member": "e⁻ + SeH(NEtMe) → SeH⁻ + NEtMe", "ωB97M-V": -0.12, "PBE0-D3(BJ)": -0.15, "r²SCAN-D4": -0.32, "B2GP-PLYP-D3(BJ)": -0.08, "CCSD(T)": -0.08}, {"member": "e⁻ + TeH(NEtMe) → TeH⁻ + NEtMe", "ωB97M-V": -0.38, "PBE0-D3(BJ)": -0.41, "r²SCAN-D4": -0.57, "B2GP-PLYP-D3(BJ)": -0.29, "CCSD(T)": -0.31}], "agreement": {"margin": 0.05, "all methods": {"on_each_member's_sign": {"agree": 8, "disagree": 0, "too_close_to_tell": 1}, "on_each_pair's_order": {"agree": 33, "disagree": 1, "too_close_to_tell": 2}}, "PBE0-D3(BJ) against ωB97M-V": {"on_each_member's_sign": {"agree": 9, "disagree": 0}, "on_each_pair's_order": {"agree": 33, "disagree": 0, "too_close_to_tell": 3}, "mean_difference": -0.0544, "mean_absolute_difference_as_percent_of_the_mean_size": 4.7, "mean_absolute_difference_in_changes_between_members_as_percent_of_their_mean_size": 4.7}, "r²SCAN-D4 against ωB97M-V": {"on_each_member's_sign": {"agree": 8, "disagree": 0, "too_close_to_tell": 1}, "on_each_pair's_order": {"agree": 33, "disagree": 0, "too_close_to_tell": 3}, "mean_difference": -0.126, "mean_absolute_difference_as_percent_of_the_mean_size": 8.1, "mean_absolute_difference_in_changes_between_members_as_percent_of_their_mean_size": 4.9}, "B2GP-PLYP-D3(BJ) against ωB97M-V": {"on_each_member's_sign": {"agree": 9, "disagree": 0}, "on_each_pair's_order": {"agree": 33, "disagree": 0, "too_close_to_tell": 3}, "mean_difference": 0.116, "mean_absolute_difference_as_percent_of_the_mean_size": 7.5, "mean_absolute_difference_in_changes_between_members_as_percent_of_their_mean_size": 4.4}, "CCSD(T) against ωB97M-V": {"on_each_member's_sign": {"agree": 9, "disagree": 0}, "on_each_pair's_order": {"agree": 33, "disagree": 0, "too_close_to_tell": 3}, "mean_difference": 0.0711, "mean_absolute_difference_as_percent_of_the_mean_size": 4.6, "mean_absolute_difference_in_changes_between_members_as_percent_of_their_mean_size": 3.9}}}]}